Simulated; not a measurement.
{"formula": "SrSeBr", "space_group": "Cmce", "property": "Bader charges", "method": {"name": "r²SCAN+rVV10, with Bader's analysis of the density", "program": "our DFT code", "known_error": "In our tests on over 100 crystals, our DFT code's and VASP's mean charges of an element differed by 0.01 e in the median, and by about 0.3 e at most, in perchlorates, where our DFT code's match a calculation with all the electrons."}, "notes": ["A Bader charge is not an oxidation state: in a salt it's usually smaller, and in an alloy it also counts how the atoms share the space.", "Our own script averages the atoms' charges, and gives any maximum of the density on a bond between two like atoms of a non-metal or metalloid to those atoms.", "Electrons between the atoms, as in an electride, count as an atom's unless the density has a maximum there."], "values": {"mean_charges_e": {"Sr": 1.55, "Se": -0.75, "Br": -0.8}, "mean_basin_volumes_Å3": {"Sr": 18.9, "Se": 34.4, "Br": 37.0}}, "structure": {"cell": {"a": 5.508, "b": 16.507, "c": 7.952}, "sites": [["Sr", "8f", 0, 0.1238, 0.0359], ["Se", "8e", 0.25, 0.4809, 0.25], ["Br", "8f", 0, 0.1972, 0.4023]], "relaxed_in": "r²SCAN+rVV10", "starting_structure": "a calculated one from the Alexandria database"}, "ground_state": {"method": "r²SCAN+rVV10", "program": "our DFT code", "energy_above_hull_meV_per_atom": 50, "magnetic_order": "none"}, "run_times": {"this_property": ["Our DFT code, r²SCAN+rVV10 single point with Bader charges (12 atoms, 300 k-points): 17 s on 16 vCPUs (Intel Xeon)."]}}